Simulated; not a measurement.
{"series": "on α-cristobalite SiO₂(101) with 4.9 single silanols per nm²: first MMe₃ binds at O–H and loses Me as CH₄; and in this step Me₂NNH₂ replaces the grafted group's Me with NHNMe₂, releasing CH₄", "what_changes": "the central atom M", "about": "These values are gathered from the members' own records, and the series may have further members that aren't given here. A pair of members is compared in the methods that have both. The methods disagree on it if two put it in opposite orders, each by more than any stated margin, and it's otherwise too close to tell if one is within that margin. Signs are counted likewise. A percentage is null where the mean size is within the margin. Agreement between methods doesn't show that they're right.", "quantities": [{"quantity": "the barrier from the lowest earlier minimum on the surface to the saddle, in eV", "methods_and_checks": ["Plane-wave PAW DFT on slabs in VASP 6.6.1, with no zero-point terms. A learned potential proposed the structures, r²SCAN+rVV10 converged them, and any other method is a single point on those. This sort of step missed our check against measurements. Against 4 measured apparent activation energies, of silanes with silica's OH and of water with Al–CH₃, with zero-point terms added, r²SCAN+rVV10 was off by 0.27 eV on average (31% of their mean size), and too low in 2. On the same structures the error was 0.26 eV (30%) in HSE06-D3(BJ), 0.28 eV (33%) in rev-vdW-DF2, 0.48 eV (56%) in RPBE. Of 5 differences over 0.3 eV between those cases, r²SCAN+rVV10 had the right sign in 3, and was off by 0.45 eV (55%) on average. One reference was measured in supercritical CO₂, and one is our slope through two measured rates. No barrier of a metal precursor, or on a nitride, was checked. As a rough test of energies, one molecule's ligand exchanges in r²SCAN+rVV10 released this share of a whole cycle's measured heat, which includes the film's condensation: 72% for Al₂O₃. These checks, and any counts of repeated searches, are from calculations in our DFT code, another code. On our DFT code's structures for 81 cases, VASP's barriers and energies differed from that code's by a mean 0.016 eV in r²SCAN+rVV10 (1.4% of their mean size), by 0.009 eV or less in HSE06-D3(BJ) and RPBE (under 1%), and by 0.031 eV in rev-vdW-DF2 (3%). In the 38 quickest of 64 cases that were repeated whole, r²SCAN+rVV10's values differed by a median 0.013 eV (1%). But three of those searches ended with another path or site, and had values up to fourfold, or 1.5 eV, apart. RPBE has no dispersion term, so can put a state that dispersion binds, as it does a large adsorbed molecule, far too high. The methods' agreement is therefore also counted without it. A value “on a cluster” is a hybrid's on the slab, corrected to the named method on a cluster that is cut from it, and so isn't independent of that hybrid's."], "members": [{"member": "Al", "note": "Its own record lists a doubt.", "r²SCAN+rVV10": 0.77, "HSE06-D3(BJ)": 0.85, "rev-vdW-DF2": 0.72, "RPBE": 0.93, "ωB97M-V on a cluster": 0.99}, {"member": "Ga", "r²SCAN+rVV10": 1.21, "HSE06-D3(BJ)": 1.3, "rev-vdW-DF2": 1.19, "RPBE": 1.33, "ωB97M-V on a cluster": 1.46}, {"member": "In", "note": "Its own record lists a doubt.", "r²SCAN+rVV10": 1.23, "HSE06-D3(BJ)": 1.39, "rev-vdW-DF2": 1.29, "RPBE": 1.27, "ωB97M-V on a cluster": 1.44}], "agreement": {"margin": 0.03, "all methods but RPBE and ωB97M-V on a cluster": {"on_each_member's_sign": {"agree": 3, "disagree": 0}, "on_each_pair's_order": {"agree": 2, "disagree": 0, "too_close_to_tell": 1}}, "all methods": {"on_each_member's_sign": {"agree": 3, "disagree": 0}, "on_each_pair's_order": {"agree": 2, "disagree": 1}}, "HSE06-D3(BJ) against r²SCAN+rVV10": {"on_each_member's_sign": {"agree": 3, "disagree": 0}, "on_each_pair's_order": {"agree": 2, "disagree": 0, "too_close_to_tell": 1}, "mean_difference": 0.11, "mean_absolute_difference_as_percent_of_the_mean_size": 10.3, "mean_absolute_difference_in_changes_between_members_as_percent_of_their_mean_size": 17.4}, "rev-vdW-DF2 against r²SCAN+rVV10": {"on_each_member's_sign": {"agree": 3, "disagree": 0}, "on_each_pair's_order": {"agree": 2, "disagree": 0, "too_close_to_tell": 1}, "mean_difference": -0.00333, "mean_absolute_difference_as_percent_of_the_mean_size": 4.0, "mean_absolute_difference_in_changes_between_members_as_percent_of_their_mean_size": 23.9}, "RPBE against r²SCAN+rVV10": {"on_each_member's_sign": {"agree": 3, "disagree": 0}, "on_each_pair's_order": {"agree": 2, "disagree": 0, "too_close_to_tell": 1}, "mean_difference": 0.107, "mean_absolute_difference_as_percent_of_the_mean_size": 10.0, "mean_absolute_difference_in_changes_between_members_as_percent_of_their_mean_size": 26.1}, "ωB97M-V on a cluster against r²SCAN+rVV10": {"on_each_member's_sign": {"agree": 3, "disagree": 0}, "on_each_pair's_order": {"agree": 2, "disagree": 0, "too_close_to_tell": 1}, "mean_difference": 0.227, "mean_absolute_difference_as_percent_of_the_mean_size": 21.2, "mean_absolute_difference_in_changes_between_members_as_percent_of_their_mean_size": 8.7}}}, {"quantity": "the largest rise on the whole way from the reactants to the products, any desorption included, in eV", "methods_and_checks": ["Plane-wave PAW DFT on slabs in VASP 6.6.1, with no zero-point terms. A learned potential proposed the structures, r²SCAN+rVV10 converged them, and any other method is a single point on those. This sort of step missed our check against measurements. Against 4 measured apparent activation energies, of silanes with silica's OH and of water with Al–CH₃, with zero-point terms added, r²SCAN+rVV10 was off by 0.27 eV on average (31% of their mean size), and too low in 2. On the same structures the error was 0.26 eV (30%) in HSE06-D3(BJ), 0.28 eV (33%) in rev-vdW-DF2, 0.48 eV (56%) in RPBE. Of 5 differences over 0.3 eV between those cases, r²SCAN+rVV10 had the right sign in 3, and was off by 0.45 eV (55%) on average. One reference was measured in supercritical CO₂, and one is our slope through two measured rates. No barrier of a metal precursor, or on a nitride, was checked. As a rough test of energies, one molecule's ligand exchanges in r²SCAN+rVV10 released this share of a whole cycle's measured heat, which includes the film's condensation: 72% for Al₂O₃. These checks, and any counts of repeated searches, are from calculations in our DFT code, another code. On our DFT code's structures for 81 cases, VASP's barriers and energies differed from that code's by a mean 0.016 eV in r²SCAN+rVV10 (1.4% of their mean size), by 0.009 eV or less in HSE06-D3(BJ) and RPBE (under 1%), and by 0.031 eV in rev-vdW-DF2 (3%). In the 38 quickest of 64 cases that were repeated whole, r²SCAN+rVV10's values differed by a median 0.013 eV (1%). But three of those searches ended with another path or site, and had values up to fourfold, or 1.5 eV, apart. RPBE has no dispersion term, so can put a state that dispersion binds, as it does a large adsorbed molecule, far too high. The methods' agreement is therefore also counted without it. A value “on a cluster” is a hybrid's on the slab, corrected to the named method on a cluster that is cut from it, and so isn't independent of that hybrid's."], "members": [{"member": "Al", "note": "Its own record lists a doubt.", "r²SCAN+rVV10": 0.77, "HSE06-D3(BJ)": 0.85, "rev-vdW-DF2": 0.72, "RPBE": 0.93, "ωB97M-V on a cluster": 0.99}, {"member": "Ga", "r²SCAN+rVV10": 1.21, "HSE06-D3(BJ)": 1.3, "rev-vdW-DF2": 1.19, "RPBE": 1.33, "ωB97M-V on a cluster": 1.46}, {"member": "In", "note": "Its own record lists a doubt.", "r²SCAN+rVV10": 1.23, "HSE06-D3(BJ)": 1.39, "rev-vdW-DF2": 1.29, "RPBE": 1.27, "ωB97M-V on a cluster": 1.44}], "agreement": {"margin": 0.03, "all methods but RPBE and ωB97M-V on a cluster": {"on_each_member's_sign": {"agree": 3, "disagree": 0}, "on_each_pair's_order": {"agree": 2, "disagree": 0, "too_close_to_tell": 1}}, "all methods": {"on_each_member's_sign": {"agree": 3, "disagree": 0}, "on_each_pair's_order": {"agree": 2, "disagree": 1}}, "HSE06-D3(BJ) against r²SCAN+rVV10": {"on_each_member's_sign": {"agree": 3, "disagree": 0}, "on_each_pair's_order": {"agree": 2, "disagree": 0, "too_close_to_tell": 1}, "mean_difference": 0.11, "mean_absolute_difference_as_percent_of_the_mean_size": 10.3, "mean_absolute_difference_in_changes_between_members_as_percent_of_their_mean_size": 17.4}, "rev-vdW-DF2 against r²SCAN+rVV10": {"on_each_member's_sign": {"agree": 3, "disagree": 0}, "on_each_pair's_order": {"agree": 2, "disagree": 0, "too_close_to_tell": 1}, "mean_difference": -0.00333, "mean_absolute_difference_as_percent_of_the_mean_size": 4.0, "mean_absolute_difference_in_changes_between_members_as_percent_of_their_mean_size": 23.9}, "RPBE against r²SCAN+rVV10": {"on_each_member's_sign": {"agree": 3, "disagree": 0}, "on_each_pair's_order": {"agree": 2, "disagree": 0, "too_close_to_tell": 1}, "mean_difference": 0.107, "mean_absolute_difference_as_percent_of_the_mean_size": 10.0, "mean_absolute_difference_in_changes_between_members_as_percent_of_their_mean_size": 26.1}, "ωB97M-V on a cluster against r²SCAN+rVV10": {"on_each_member's_sign": {"agree": 3, "disagree": 0}, "on_each_pair's_order": {"agree": 2, "disagree": 0, "too_close_to_tell": 1}, "mean_difference": 0.227, "mean_absolute_difference_as_percent_of_the_mean_size": 21.2, "mean_absolute_difference_in_changes_between_members_as_percent_of_their_mean_size": 8.7}}}, {"quantity": "the saddle's energy from the gas, in eV", "methods_and_checks": ["Plane-wave PAW DFT on slabs in VASP 6.6.1, with no zero-point terms. A learned potential proposed the structures, r²SCAN+rVV10 converged them, and any other method is a single point on those. This sort of step missed our check against measurements. Against 4 measured apparent activation energies, of silanes with silica's OH and of water with Al–CH₃, with zero-point terms added, r²SCAN+rVV10 was off by 0.27 eV on average (31% of their mean size), and too low in 2. On the same structures the error was 0.26 eV (30%) in HSE06-D3(BJ), 0.28 eV (33%) in rev-vdW-DF2, 0.48 eV (56%) in RPBE. Of 5 differences over 0.3 eV between those cases, r²SCAN+rVV10 had the right sign in 3, and was off by 0.45 eV (55%) on average. One reference was measured in supercritical CO₂, and one is our slope through two measured rates. No barrier of a metal precursor, or on a nitride, was checked. As a rough test of energies, one molecule's ligand exchanges in r²SCAN+rVV10 released this share of a whole cycle's measured heat, which includes the film's condensation: 72% for Al₂O₃. These checks, and any counts of repeated searches, are from calculations in our DFT code, another code. On our DFT code's structures for 81 cases, VASP's barriers and energies differed from that code's by a mean 0.016 eV in r²SCAN+rVV10 (1.4% of their mean size), by 0.009 eV or less in HSE06-D3(BJ) and RPBE (under 1%), and by 0.031 eV in rev-vdW-DF2 (3%). In the 38 quickest of 64 cases that were repeated whole, r²SCAN+rVV10's values differed by a median 0.013 eV (1%). But three of those searches ended with another path or site, and had values up to fourfold, or 1.5 eV, apart. RPBE has no dispersion term, so can put a state that dispersion binds, as it does a large adsorbed molecule, far too high. The methods' agreement is therefore also counted without it. A value “on a cluster” is a hybrid's on the slab, corrected to the named method on a cluster that is cut from it, and so isn't independent of that hybrid's."], "members": [{"member": "Al", "note": "Its own record lists a doubt.", "r²SCAN+rVV10": -0.43, "HSE06-D3(BJ)": -0.36, "rev-vdW-DF2": -0.42, "RPBE": 0.4, "ωB97M-V on a cluster": -0.15}, {"member": "Ga", "r²SCAN+rVV10": -0.08, "HSE06-D3(BJ)": -0.01, "rev-vdW-DF2": -0.03, "RPBE": 0.78, "ωB97M-V on a cluster": 0.19}, {"member": "In", "note": "Its own record lists a doubt.", "r²SCAN+rVV10": 0.09, "HSE06-D3(BJ)": 0.23, "rev-vdW-DF2": 0.21, "RPBE": 0.78, "ωB97M-V on a cluster": 0.31}], "agreement": {"margin": 0.03, "all methods but RPBE and ωB97M-V on a cluster": {"on_each_member's_sign": {"agree": 2, "disagree": 0, "too_close_to_tell": 1}, "on_each_pair's_order": {"agree": 3, "disagree": 0}}, "all methods": {"on_each_member's_sign": {"agree": 1, "disagree": 2}, "on_each_pair's_order": {"agree": 2, "disagree": 0, "too_close_to_tell": 1}}, "HSE06-D3(BJ) against r²SCAN+rVV10": {"on_each_member's_sign": {"agree": 2, "disagree": 0, "too_close_to_tell": 1}, "on_each_pair's_order": {"agree": 3, "disagree": 0}, "mean_difference": 0.0933, "mean_absolute_difference_as_percent_of_the_mean_size": 46.7, "mean_absolute_difference_in_changes_between_members_as_percent_of_their_mean_size": 13.5}, "rev-vdW-DF2 against r²SCAN+rVV10": {"on_each_member's_sign": {"agree": 2, "disagree": 0, "too_close_to_tell": 1}, "on_each_pair's_order": {"agree": 3, "disagree": 0}, "mean_difference": 0.06, "mean_absolute_difference_as_percent_of_the_mean_size": 30.0, "mean_absolute_difference_in_changes_between_members_as_percent_of_their_mean_size": 21.2}, "RPBE against r²SCAN+rVV10": {"on_each_member's_sign": {"agree": 1, "disagree": 2}, "on_each_pair's_order": {"agree": 2, "disagree": 0, "too_close_to_tell": 1}, "mean_difference": 0.793, "mean_absolute_difference_as_percent_of_the_mean_size": 396.7, "mean_absolute_difference_in_changes_between_members_as_percent_of_their_mean_size": 32.7}, "ωB97M-V on a cluster against r²SCAN+rVV10": {"on_each_member's_sign": {"agree": 2, "disagree": 1}, "on_each_pair's_order": {"agree": 3, "disagree": 0}, "mean_difference": 0.257, "mean_absolute_difference_as_percent_of_the_mean_size": 128.3, "mean_absolute_difference_in_changes_between_members_as_percent_of_their_mean_size": 11.5}}}, {"quantity": "the adsorption energy, in eV", "methods_and_checks": ["Plane-wave PAW DFT on slabs in VASP 6.6.1, with no zero-point terms. A learned potential proposed the structures, r²SCAN+rVV10 converged them, and any other method is a single point on those. This sort of step missed our check against measurements. Against 4 measured apparent activation energies, of silanes with silica's OH and of water with Al–CH₃, with zero-point terms added, r²SCAN+rVV10 was off by 0.27 eV on average (31% of their mean size), and too low in 2. On the same structures the error was 0.26 eV (30%) in HSE06-D3(BJ), 0.28 eV (33%) in rev-vdW-DF2, 0.48 eV (56%) in RPBE. Of 5 differences over 0.3 eV between those cases, r²SCAN+rVV10 had the right sign in 3, and was off by 0.45 eV (55%) on average. One reference was measured in supercritical CO₂, and one is our slope through two measured rates. No barrier of a metal precursor, or on a nitride, was checked. As a rough test of energies, one molecule's ligand exchanges in r²SCAN+rVV10 released this share of a whole cycle's measured heat, which includes the film's condensation: 72% for Al₂O₃. These checks, and any counts of repeated searches, are from calculations in our DFT code, another code. On our DFT code's structures for 81 cases, VASP's barriers and energies differed from that code's by a mean 0.016 eV in r²SCAN+rVV10 (1.4% of their mean size), by 0.009 eV or less in HSE06-D3(BJ) and RPBE (under 1%), and by 0.031 eV in rev-vdW-DF2 (3%). In the 38 quickest of 64 cases that were repeated whole, r²SCAN+rVV10's values differed by a median 0.013 eV (1%). But three of those searches ended with another path or site, and had values up to fourfold, or 1.5 eV, apart. RPBE has no dispersion term, so can put a state that dispersion binds, as it does a large adsorbed molecule, far too high. The methods' agreement is therefore also counted without it. A value “on a cluster” is a hybrid's on the slab, corrected to the named method on a cluster that is cut from it, and so isn't independent of that hybrid's."], "members": [{"member": "Al", "note": "Its own record lists a doubt. In its adsorbed state a bond of the surface's own has already changed.", "r²SCAN+rVV10": -1.2, "HSE06-D3(BJ)": -1.21, "rev-vdW-DF2": -1.14, "RPBE": -0.53, "ωB97M-V on a cluster": -1.14}, {"member": "Ga", "note": "In its adsorbed state a bond of the surface's own has already changed.", "r²SCAN+rVV10": -1.29, "HSE06-D3(BJ)": -1.31, "rev-vdW-DF2": -1.22, "RPBE": -0.55, "ωB97M-V on a cluster": -1.27}, {"member": "In", "note": "Its own record lists a doubt. In its adsorbed state a bond of the surface's own has already changed.", "r²SCAN+rVV10": -1.14, "HSE06-D3(BJ)": -1.16, "rev-vdW-DF2": -1.08, "RPBE": -0.49, "ωB97M-V on a cluster": -1.14}], "agreement": {"margin": 0.03, "all methods but RPBE and ωB97M-V on a cluster": {"on_each_member's_sign": {"agree": 3, "disagree": 0}, "on_each_pair's_order": {"agree": 3, "disagree": 0}}, "all methods": {"on_each_member's_sign": {"agree": 3, "disagree": 0}, "on_each_pair's_order": {"agree": 1, "disagree": 0, "too_close_to_tell": 2}}, "HSE06-D3(BJ) against r²SCAN+rVV10": {"on_each_member's_sign": {"agree": 3, "disagree": 0}, "on_each_pair's_order": {"agree": 3, "disagree": 0}, "mean_difference": -0.0167, "mean_absolute_difference_as_percent_of_the_mean_size": 1.4, "mean_absolute_difference_in_changes_between_members_as_percent_of_their_mean_size": 6.7}, "rev-vdW-DF2 against r²SCAN+rVV10": {"on_each_member's_sign": {"agree": 3, "disagree": 0}, "on_each_pair's_order": {"agree": 3, "disagree": 0}, "mean_difference": 0.0633, "mean_absolute_difference_as_percent_of_the_mean_size": 5.2, "mean_absolute_difference_in_changes_between_members_as_percent_of_their_mean_size": 6.7}, "RPBE against r²SCAN+rVV10": {"on_each_member's_sign": {"agree": 3, "disagree": 0}, "on_each_pair's_order": {"agree": 2, "disagree": 0, "too_close_to_tell": 1}, "mean_difference": 0.687, "mean_absolute_difference_as_percent_of_the_mean_size": 56.7, "mean_absolute_difference_in_changes_between_members_as_percent_of_their_mean_size": 60.0}, "ωB97M-V on a cluster against r²SCAN+rVV10": {"on_each_member's_sign": {"agree": 3, "disagree": 0}, "on_each_pair's_order": {"agree": 2, "disagree": 0, "too_close_to_tell": 1}, "mean_difference": 0.0267, "mean_absolute_difference_as_percent_of_the_mean_size": 2.2, "mean_absolute_difference_in_changes_between_members_as_percent_of_their_mean_size": 40.0}}}, {"quantity": "the reaction energy, in eV", "methods_and_checks": ["Plane-wave PAW DFT on slabs in VASP 6.6.1, with no zero-point terms. A learned potential proposed the structures, r²SCAN+rVV10 converged them, and any other method is a single point on those. This sort of step missed our check against measurements. Against 4 measured apparent activation energies, of silanes with silica's OH and of water with Al–CH₃, with zero-point terms added, r²SCAN+rVV10 was off by 0.27 eV on average (31% of their mean size), and too low in 2. On the same structures the error was 0.26 eV (30%) in HSE06-D3(BJ), 0.28 eV (33%) in rev-vdW-DF2, 0.48 eV (56%) in RPBE. Of 5 differences over 0.3 eV between those cases, r²SCAN+rVV10 had the right sign in 3, and was off by 0.45 eV (55%) on average. One reference was measured in supercritical CO₂, and one is our slope through two measured rates. No barrier of a metal precursor, or on a nitride, was checked. As a rough test of energies, one molecule's ligand exchanges in r²SCAN+rVV10 released this share of a whole cycle's measured heat, which includes the film's condensation: 72% for Al₂O₃. These checks, and any counts of repeated searches, are from calculations in our DFT code, another code. On our DFT code's structures for 81 cases, VASP's barriers and energies differed from that code's by a mean 0.016 eV in r²SCAN+rVV10 (1.4% of their mean size), by 0.009 eV or less in HSE06-D3(BJ) and RPBE (under 1%), and by 0.031 eV in rev-vdW-DF2 (3%). In the 38 quickest of 64 cases that were repeated whole, r²SCAN+rVV10's values differed by a median 0.013 eV (1%). But three of those searches ended with another path or site, and had values up to fourfold, or 1.5 eV, apart. RPBE has no dispersion term, so can put a state that dispersion binds, as it does a large adsorbed molecule, far too high. The methods' agreement is therefore also counted without it. A value “on a cluster” is a hybrid's on the slab, corrected to the named method on a cluster that is cut from it, and so isn't independent of that hybrid's."], "members": [{"member": "Al", "note": "Its own record lists a doubt.", "r²SCAN+rVV10": -1.52, "HSE06-D3(BJ)": -1.35, "rev-vdW-DF2": -1.47, "RPBE": -0.54}, {"member": "Ga", "note": "In RPBE another of its products lies lower.", "r²SCAN+rVV10": -0.99, "HSE06-D3(BJ)": -0.84, "rev-vdW-DF2": -0.92, "RPBE": -0.03}, {"member": "In", "note": "Its own record lists a doubt.", "r²SCAN+rVV10": -0.82, "HSE06-D3(BJ)": -0.71, "rev-vdW-DF2": -0.74, "RPBE": -0.19, "ωB97M-V on a cluster": -0.71}], "agreement": {"margin": 0.03, "all methods but RPBE and ωB97M-V on a cluster": {"on_each_member's_sign": {"agree": 3, "disagree": 0}, "on_each_pair's_order": {"agree": 3, "disagree": 0}}, "all methods": {"on_each_member's_sign": {"agree": 2, "disagree": 0, "too_close_to_tell": 1}, "on_each_pair's_order": {"agree": 2, "disagree": 1}}, "HSE06-D3(BJ) against r²SCAN+rVV10": {"on_each_member's_sign": {"agree": 3, "disagree": 0}, "on_each_pair's_order": {"agree": 3, "disagree": 0}, "mean_difference": 0.143, "mean_absolute_difference_as_percent_of_the_mean_size": 12.9, "mean_absolute_difference_in_changes_between_members_as_percent_of_their_mean_size": 8.6}, "rev-vdW-DF2 against r²SCAN+rVV10": {"on_each_member's_sign": {"agree": 3, "disagree": 0}, "on_each_pair's_order": {"agree": 3, "disagree": 0}, "mean_difference": 0.0667, "mean_absolute_difference_as_percent_of_the_mean_size": 6.0, "mean_absolute_difference_in_changes_between_members_as_percent_of_their_mean_size": 4.3}, "RPBE against r²SCAN+rVV10": {"on_each_member's_sign": {"agree": 2, "disagree": 0, "too_close_to_tell": 1}, "on_each_pair's_order": {"agree": 2, "disagree": 1}, "mean_difference": 0.857, "mean_absolute_difference_as_percent_of_the_mean_size": 77.2, "mean_absolute_difference_in_changes_between_members_as_percent_of_their_mean_size": 50.0}}}]}